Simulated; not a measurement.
{"formula": "PtRhO4", "space_group": "Cmmm", "property": "magnetic ground state among collinear orders", "method": {"name": "r²SCAN", "program": "dft", "known_error": "On oxides and halides that come out as metals without a U in our tests, it told rightly whether a magnet has a net moment or is an antiferromagnet in 25 of 44, and gave moments to 32 of 38 that have no magnetic order. Its competing phases and elements may have used any of our builds. Put on one zero, their energies agreed within 0.13 meV per atom in nine of ten, but about one magnetic run in fifty ended in another state."}, "notes": ["The moments are spins alone, and a site's is that within a sphere whose radius is about 0.4 of its atom's shortest bond. That holds only a third to three quarters of a 4d or 5d ion's spin.", "A label such as O1 counts that element's sites, in the structure's order.", "The values with spin–orbit coupling rest on a further run, with no atom moved and the spins started along c. All the others leave it out.", "Without a U, r²SCAN can turn an insulating oxide or halide with moments into a metal.", "The magnetic orders were compared without spin–orbit coupling, which is strong on Rh, and can change which is lowest.", "r²SCAN can give a metal moments that are too large, or that the real one lacks, and can choose the wrong order."], "caution": "Some of these results are doubtful; see the notes after them.", "values": {"magnetic_order": "ferromagnetic", "kind_of_order_is_decided_in_this_method": false, "net_moment_μB_per_formula_unit": 0.89, "magnetisation_T": 0.16, "site_moments_μB": {"Pt": 0.09, "Rh": 0.32, "O1": 0.12, "O2": 0.07}, "spin_polarisation_at_fermi_level_percent": -51, "with_spin_orbit": {"sizes_of_spin_moments_μB": {"Rh": 0.28}, "net_spin_moment_μB_per_formula_unit": 0.76}, "without_it_on_the_same_k_points": {"sizes_of_spin_moments_μB": {"Rh": 0.31}, "net_spin_moment_μB_per_formula_unit": 0.86}, "list_of_orders": [{"order": "parallel spins", "energy_meV_per_magnetic_atom": 0}, {"order": "spins opposed in none of the Rh–Rh pairs at 3.13 Å and all at 4.52 Å", "energy_meV_per_magnetic_atom": 1.7}, {"order": "spins opposed in none of the Rh–Rh pairs at 3.13 Å and half at 4.52 Å", "energy_meV_per_magnetic_atom": 5.2}, {"order": "spins opposed in half of the Rh–Rh pairs at 3.13 Å and half at 4.52 Å", "energy_meV_per_magnetic_atom": 7.7}]}, "structure": {"cell": {"a": 6.38, "b": 6.401, "c": 3.126}, "sites": [["Pt", "2a", 0, 0, 0], ["Rh", "2c", 0.5, 0, 0.5], ["O", "4g", 0.3087, 0, 0], ["O", "4j", 0, 0.1929, 0.5]], "relaxed_in": "r²SCAN", "starting_structure": "a calculated one from the Open Quantum Materials Database"}, "ground_state": {"method": "r²SCAN", "program": "dft", "energy_above_hull_meV_per_atom": 14}, "notes_on_the_results": {"notes": ["By their coarse meshes of k-points, the list's energies can be several meV off.", "The polarisation is averaged over about 0.1 eV, and is negative since it favours the minority spin.", "Another structure of this formula, one from Alexandria in space group P2_1/c, lies 6 meV per atom below the crystal.", "The magnetic order is undecided, since the lowest states are too close to rank with confidence. One of them has opposed spins and no net moment, and the values are for another.", "This is the lowest state found from nine collinear starts. The list's distances and energies, per Rh, are from rougher runs with fewer k-points, on the structure relaxed from parallel spins. With the two compared states relaxed and with the full k-points, the best other state lies 0.1 meV per Rh higher. The list leaves out the state without moments, which lies at +18.0."]}}